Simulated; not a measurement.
{"formula": "Ti3Rh4Al8", "space_group": "Fm-3m", "property": "Bader charges", "method": {"name": "r²SCAN, with Bader's analysis of the density", "program": "our DFT code", "known_error": "In our tests on over 100 crystals, our DFT code's and VASP's mean charges of an element differed by 0.01 e in the median, and by about 0.3 e at most, in perchlorates, where our DFT code's match a calculation with all the electrons."}, "notes": ["Sites are numbered by element in the order of the structure's list, and are given only where an element's atoms differ by 0.05 e or more.", "A Bader charge is not an oxidation state: in a salt it's usually smaller, and in an alloy it also counts how the atoms share the space.", "Our own script averages the atoms' charges, and gives any maximum of the density on a bond between two like atoms of a non-metal or metalloid to those atoms.", "Electrons between the atoms, as in an electride, count as an atom's unless the density has a maximum there."], "caution": "The crystal's structure or ground state is in some doubt; see the notes after the results.", "values": {"mean_charges_e": {"Ti": 1.3, "Rh": -4.12, "Al": 1.57}, "charges_of_unlike_sites_e": {"Rh1": -2.28, "Rh2": -4.22, "Rh3": -4.4, "Al1": 1.47, "Al2": 1.67}, "mean_basin_volumes_Å3": {"Ti": 10.9, "Rh": 31.5, "Al": 7.8}}, "structure": {"cell": {"a": 12.094}, "sites": [["Ti", "24e", 0.2094, 0, 0], ["Rh", "4a", 0, 0, 0], ["Rh", "4b", 0.5, 0.5, 0.5], ["Rh", "24d", 0, 0.25, 0.25], ["Al", "32f", 0.1571, 0.1571, 0.1571], ["Al", "32f", 0.3788, 0.3788, 0.3788]], "relaxed_in": "r²SCAN", "starting_structure": "a calculated one from the Alexandria database"}, "ground_state": {"method": "r²SCAN", "program": "our DFT code", "energy_above_hull_meV_per_atom": 22, "magnetic_order": "antiferromagnetic", "kind_of_order_is_decided_in_this_method": false}, "notes_on_the_results": {"notes": ["The remaining notes are on the crystal's structure and ground state.", "The magnetic order is undecided, since the lowest states are too close to rank with confidence. Only some starts reach its moments, and DFT often gives such a metal moments that the real one lacks, so this one's may not be real."]}, "run_times": {"this_property": ["Our DFT code, r²SCAN single point with Bader charges (60 atoms, 108 k-points, spin-polarised): 5.7 min on 16 vCPUs (Intel Xeon)."]}}